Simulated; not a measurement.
{"property": "capture of carriers at a defect's level", "host": "4H-SiC", "formula": "SiC", "space_group": "P6_3mc", "defect": "Cl on a site of C next to Ti on a site of Si", "symbol": "Cl_C–Ti_Si", "level": "(+1/0)", "lies_on": "the quasi-cubic site of C and the quasi-cubic site of Si", "series": ["Capture at the levels of Cl_C–Ti_Si in 4H-SiC", "Capture at the (+1/0) level of Cl_C in 4H-SiC, alone and with a neighbouring defect", "Capture at the (+1/0) level of Ti_Si in 4H-SiC, alone and with a neighbouring defect"], "method": "Every value is calculated by DFT, and not measured, in our plane-wave PAW DFT code. Each is under its method's name: the screened hybrid HSE06; DD-r²SCAN, which is r²SCAN with a share of 1/ε∞ = 0.151 of unscreened exact exchange; the middle-range hybrid HISS; or plain r²SCAN, whose gap is too narrow. The cell has 160 sites, on r²SCAN's lattice, with a shifted 2×2×2 k-mesh and smooth cutoffs centred on 390 eV (HSE06, DD-r²SCAN, HISS and r²SCAN). Each charge's start came from a search of many sites, shapes and spins in r²SCAN and HSE06, on an earlier build. HSE06 relaxed those starts. To find two states that a downhill path joins, one charge's structure is then given the other charge and relaxed. Each method relaxed both states at those spins, and followed each along the line through the minima, with closed shells kept unpolarised. Lower electronic states were searched for at both minima's structures, and not at the other points. The points take a looser SCF tolerance than the default, which moved a test's energy by under 0.2 meV. Where the carrier leaves its orbital on the defect, the difference of the two curves is extended as a straight line. Levels have Kumagai and Oba's correction (Phys. Rev. B 89, 195205), and count from that method's own band edges. The ions beyond the cell are added, as a second vibration that a point charge displaces, to the relaxation energies, Huang–Rhys factors, light, barriers and cross-sections. Cross-sections follow Alkauskas, Yan and Van de Walle (Phys. Rev. B 90, 075202), on each method's anharmonic curves. All take HSE06's electron–phonon coupling with the bands within 26 meV of the edge, uncorrected for the cell's charge, and a point charge's Sommerfeld factor at HSE06's harmonic mean mass. That analysis is by our own code. There is no spin–orbit coupling, dispersion term, vibrational entropy or narrowing of the gap by vibrations.", "lab_check": {"result": "This kind missed most of the marks that were set before it was compared with measurements. Only its levels passed. The figures are HSE06's, mostly for Si, Ge and GaN, and no gate oxide or silicon nitride was checked.", "levels": "Passed in HSE06 and DD-r²SCAN, and missed in the other two. 55 of 57 were found, and missed by 0.13 eV on average (10% of the gap), and by up to 0.67. DD-r²SCAN's missed by 0.13, HISS's by 0.18 and r²SCAN's by 0.28. Differences within a host missed by 0.14 eV, which is 90% of their mean size, though those over 0.2 eV had the right sign in 93% of pairs. The only three in oxides (Ga₂O₃ and ZnO) were all about 0.4 eV too shallow (34 to 71% of their depth). HSE06's gaps of GaN and AlN are 8% too narrow, and the other hybrids' 5 to 16% too wide. Oxides' gaps may be further off.", "relaxation_energies": "Missed. 20 were too large by 0.17 eV on average (53% of the measured mean), as an offset and not a factor, and the other hybrids' were larger still. In GaN about 0.07 eV of that comes from how the measured ones are defined. Changes within a host were good to 28%, and those over 0.1 eV had the right sign in 96% of pairs. Ten phonon energies were 37% too low, largely as they leave out the ions beyond the cell.", "light": "Missed. All 16 energies were too low, by 0.45 eV on average (17%; DD-r²SCAN's missed by 12% and HISS's by 11%) and by up to 1.3 in ZnO, though changes over 0.2 eV within a host all had the right sign. Ten widths in GaN were within 11% on average, but their order was unreliable.", "cross_sections": "Missed badly. 30 of 44 got a value. The 16 that release under three times their relaxation energy were off by a median factor of 10, and by up to 10⁵. The other 14 were off by a median factor of about 6,000, and by up to 10¹⁰ or more, nearly all too low, as were all 7 at attractive centres.", "barriers": "Missed. The cross-sections' own had a value for only 11, which missed by 0.02 eV on average, or as much as their size. Of the 16 classical barriers on the curves, 8 were under 0.1 eV, and the rest were 0.12 to 2.3 eV. So a high barrier or a small cross-section here doesn't show that the real capture is slow."}, "known_error": "A random sample, of 69 levels of 25 defects, was repeated in HSE06 in a cell about twice as large, at one k-point. In gaps over 2 eV the levels moved by 0.3% of the gap on average, the relaxation energies by 1.5% of their mean and the barriers by 5% of theirs. In narrower gaps those were 1.3%, 7% and 27%, the last mostly in a few cases. Cross-sections typically moved under twofold, but at worst by over 10⁵ (in Ge). By the later, fuller set of those repeats, about one in nine distances between the minima, and one in seven Huang–Rhys factors, moved by 10% or more. Searching 26 crossings in all coordinates changed their barriers by about 20% of their mean, and lowered 5 by over 0.1 eV. In a small cell, VASP's HSE06 repeated 172 sums of the two relaxation energies to 0.3% of their mean in the wider gaps, and to 0.5% in the narrower. In one more it ended in another electronic state, and was 55% higher. A barrier that rests on an extended curve is rough. Searching 61 defects again, with three times the random moves, found a lower state at 7 of their 183 stable charges (4%).", "definitions": "Q is the mass-weighted distance along the straight line from the higher charge's minimum (x = 0) to the lower's (x = 1). A charge's relaxation energy is its energy at the other's structure above its own minimum. Its phonon energy is from the cell's curvature along Q about that minimum, and its Huang–Rhys factor counts the phonons in its relaxation. A barrier on the curves is the least classical energy at which the two states meet, with the carrier at its band's edge. Tunnelling or a crossing off the line can make a real activation energy far lower, and a repulsive centre's field adds to it. Marcus's is (released − λ)²/4λ, for the mean relaxation energy λ, where the two are within twofold. A capture is inverted if it releases more than the final charge's relaxation energy. Light's energies are vertical ones, between the level and that band's edge. They're given where they lie in the gap and both charges keep the carrier on the defect, and don't show that it glows. A width is at half height, for a Gaussian. It takes one vibration along the line for all those in the cell, and so is narrower than they would give wherever soft and stiff ones both take part. A cross-section is for direct capture by many phonons alone, into one final structure, and is the coefficient over √(3kT/m), with the density-of-states mass. It leaves out capture through excited or hydrogen-like states, other vibrations, Auger capture and light, so a real one can be far larger. The carrier is taken to be in its band, though many oxides trap holes by themselves. A host's atom between the sites, with an empty site beside it, has sometimes just swung aside by about 1 Å, with its bonds whole. A small v is a vacancy.", "notes_with_values_in_HSE06_unless_they_name_another_method": ["Some of these results are doubtful; see the notes after them."], "band_gap_eV": {"HSE06": 3.14, "DD-r²SCAN": 3.5, "HISS": 3.68, "r²SCAN": 2.61}, "level_above_valence_band_eV": {"HSE06": 2.68, "DD-r²SCAN": 2.88, "HISS": 3.1, "r²SCAN": 2.26}, "distance_between_the_minima_u½Å": {"HSE06": 1.03, "DD-r²SCAN": 1.04, "HISS": 1.08, "r²SCAN": 0.96}, "longest_move_of_an_atom_Å": {"HSE06": 0.14, "DD-r²SCAN": 0.13, "HISS": 0.13, "r²SCAN": 0.13}, "part_of_each_relaxation_energy_from_ions_beyond_the_cell_eV": 0.09, "states": [{"charge": 1, "net_spin_μB": 2, "structure_in_HSE06": "One Cl lies on a 4-fold site of C, with 3 Si at 2.23 to 2.57 Å and 1 Ti at 2.41 Å. One Ti lies 0.66 Å from a 4-fold site of Si, with 4 C at 1.96 to 2.38 Å, 1 Cl at 2.41 Å and 1 Si at 2.63 Å. Those two atoms are 2.41 Å apart.", "relaxation_energy_eV": {"HSE06": 0.45, "DD-r²SCAN": 0.52, "HISS": 0.58, "r²SCAN": 0.39}, "phonon_energy_meV": {"HSE06": 49, "DD-r²SCAN": 53, "HISS": 56, "r²SCAN": 48}, "Huang_Rhys_factor": {"HSE06": 8.2, "DD-r²SCAN": 8.8, "HISS": 9.6, "r²SCAN": 7.1}}, {"charge": 0, "net_spin_μB": 1, "structure_in_HSE06": "One Cl lies on a 4-fold site of C, with 3 Si at 2.22 to 2.70 Å and 1 Ti at 2.40 Å. One Ti lies 0.65 Å from a 4-fold site of Si, with 4 C at 1.97 to 2.40 Å, 1 Cl at 2.40 Å and 1 Si at 2.64 Å. Those two atoms are 2.40 Å apart. Of the host's other atoms, these have drawn together: Si–Si from 3.08 to 2.45 Å and Si–Si from 3.08 to 2.42 Å.", "relaxation_energy_eV": {"HSE06": 0.28, "DD-r²SCAN": 0.33, "HISS": 0.38, "r²SCAN": 0.2}, "phonon_energy_meV": {"HSE06": 48, "DD-r²SCAN": 52, "HISS": 55, "r²SCAN": 44}, "Huang_Rhys_factor": {"HSE06": 4.7, "DD-r²SCAN": 5.4, "HISS": 6.0, "r²SCAN": 3.3}}], "electron_capture": {"reaction": "Cl_C–Ti_Si(+1) + e⁻ → Cl_C–Ti_Si(0)", "centre": "attractive", "energy_released_eV": {"HSE06": 0.47, "DD-r²SCAN": 0.63, "HISS": 0.58, "r²SCAN": 0.35}, "barrier_rests_on_an_extended_curve_in": "DD-r²SCAN", "barrier_on_the_curves_eV": {"HSE06": 0.07, "HISS": 0.08, "r²SCAN": 0.06}, "Marcus's_barrier_eV": {"HSE06": 0.01, "DD-r²SCAN": 0.02, "HISS": 0.01, "r²SCAN": 0.0}, "emitted_light_eV": {"HSE06": 0.19, "DD-r²SCAN": 0.29, "HISS": 0.2, "r²SCAN": 0.14}, "absorbed_light_that_frees_the_carrier_eV": {"HSE06": 0.92, "DD-r²SCAN": 1.14, "HISS": 1.16, "r²SCAN": 0.74}, "doubts_on_the_cross_section": "A value over 1.2e-13 cm² passes what s-wave scattering allows at 300 K, so it only shows that the capture is very fast.", "direct_multiphonon_cross_section_at_300_K_cm²": {"HSE06": 1.9e-13, "DD-r²SCAN": 1e-13, "HISS": 1.6e-13, "r²SCAN": 2.1e-13}, "its_range_among_the_hybrids_in_decades": 0.3, "in_HSE06": {"coupling_eV_per_u½Å": 0.14, "coupling_taken_at": "Cl_C–Ti_Si(0)", "Sommerfeld_factor_at_300_K": 9.5, "coefficient_at_300_K_cm³_per_s": 3.8e-06, "cross_section_cm²": {"150 K": 3.6e-13, "450 K": 1.4e-13}, "its_activation_energy_near_300_K_eV": -0.02}}, "hole_capture": {"reaction": "Cl_C–Ti_Si(0) + h⁺ → Cl_C–Ti_Si(+1)", "centre": "neutral", "energy_released_eV": {"HSE06": 2.68, "DD-r²SCAN": 2.88, "HISS": 3.1, "r²SCAN": 2.26}, "barrier_rests_on_an_extended_curve_in": "HSE06, DD-r²SCAN, HISS and r²SCAN", "barrier_on_the_curves_eV": {"HISS": "over 2.5"}, "Marcus's_barrier_eV": {"HSE06": "over 2.5", "DD-r²SCAN": "over 2.5", "HISS": "over 2.5", "r²SCAN": "over 2.5"}, "emitted_light_eV": {"HSE06": 2.22, "DD-r²SCAN": 2.36, "HISS": 2.52, "r²SCAN": 1.87}, "its_width_at_0_K_eV": {"HSE06": 0.45, "DD-r²SCAN": 0.48, "HISS": 0.51, "r²SCAN": 0.43}, "absorbed_light_that_frees_the_carrier_eV": {"HSE06": 2.95, "DD-r²SCAN": 3.21, "HISS": 3.48, "r²SCAN": 2.46}, "doubts_on_the_cross_section": "In HSE06 the capture releases over three times its relaxation energy, where one vibration gives far too little, and other routes usually take over.", "direct_multiphonon_cross_section_at_300_K_cm²": {"HSE06": "under 1e-24", "DD-r²SCAN": "under 1e-24", "HISS": "under 1e-24", "r²SCAN": "under 1e-24"}, "in_HSE06": {"coupling_eV_per_u½Å": 0.0066, "coupling_taken_at": "Cl_C–Ti_Si(+1)", "Sommerfeld_factor_at_300_K": 1.0}}, "agreement_between_methods": {"the_level_lies": {"in the gap's upper half": "HSE06, DD-r²SCAN, HISS and r²SCAN"}, "the_lower_barrier_on_the_curves_is": {"the electron's": "HSE06, DD-r²SCAN, HISS and r²SCAN"}, "the_electron's_capture_is": {"inverted": "HSE06, DD-r²SCAN, HISS and r²SCAN"}, "the_hole's_capture_is": {"inverted": "HSE06, DD-r²SCAN, HISS and r²SCAN"}, "range_of_λ_among_the_hybrids_as_percent_of_its_mean": 27}, "atoms_in_HSE06": {"orbital_that_takes_the_carrier": "By Löwdin's projections at x = 0.5 and one k-point, which can make like atoms differ, it has 36% on Si3 (mostly p), and 25% on the half of the atoms that is furthest from the defect.", "bonds_and_near_distances_that_change_most_Å_from_+1_to_0": ["Si5–Si3 2.601 → 2.425", "Si6–Si3 2.615 → 2.446", "Si3–Cl1 2.573 → 2.704", "Si5–C6 1.889 → 1.944", "Si6–C7 1.889 → 1.942", "Si4–C5 1.868 → 1.842"], "columns": "atom | place at x = 0, in Å from the defect's middle | move to x = 1, in Å | moments at x = 0 and 1, in μB | Bader charges likewise", "nearest_atoms": ["Cl1 | 0.01 -0.01 1.20 | 0.00 0.00 0.01 | 0.06 0.03 | -0.89 -0.88", "C1 | -1.72 0.98 -1.24 | 0.00 0.00 0.00 | 0.00 0.00 | -2.68 -2.68", "C2 | 1.78 0.97 -1.25 | 0.00 0.00 -0.01 | 0.03 0.02 | -2.72 -2.73", "C3 | 0.04 -2.02 -1.25 | -0.01 0.00 -0.01 | 0.03 0.03 | -2.72 -2.73", "Si1 | 0.04 2.05 2.05 | 0.00 0.00 -0.01 | 0.02 0.01 | 2.84 2.83", "Si2 | -1.77 -1.07 2.05 | 0.01 0.01 -0.01 | 0.02 0.01 | 2.83 2.83", "C4 | 0.04 -0.03 -3.58 | 0.00 0.00 -0.01 | 0.02 0.02 | -2.79 -2.80", "Si3 | 2.09 -1.21 2.15 | 0.11 -0.07 0.03 | 0.28 0.00 | 2.43 1.98", "C5 | 1.57 -2.75 1.31 | -0.03 -0.01 -0.02 | 0.04 0.00 | -2.92 -2.94", "Si4 | 0.04 -3.59 1.97 | 0.00 0.00 -0.01 | 0.02 0.00 | 2.87 2.87", "Si5 | 3.14 -3.58 1.98 | 0.00 0.08 0.01 | 0.08 0.00 | 2.83 2.79", "Si6 | 4.68 -0.93 1.98 | -0.06 -0.04 0.01 | 0.07 0.00 | 2.83 2.80", "C6 | 3.12 -5.36 1.34 | 0.00 0.02 0.01 | 0.02 0.00 | -2.86 -2.85", "C7 | 6.22 -0.03 1.34 | -0.01 -0.01 0.01 | 0.02 0.00 | -2.86 -2.85"]}, "curves_in_HSE06": {"columns": "x | Q in u½Å | the cell's energy in eV above its own minimum, of Cl_C–Ti_Si(+1) | of Cl_C–Ti_Si(0). Brackets mark a point that the curve leaves out, as one charge's electrons are changing their state there or before it, and a dash one that wasn't obtained.", "points": ["-3.23 | -3.31 | 2.627 | –", "-2.64 | -2.70 | 1.606 | –", "-1.57 | -1.61 | 0.530 | (0.797)", "-0.65 | -0.67 | 0.112 | 0.399", "0.00 | 0.00 | 0.000 | 0.190", "0.25 | 0.26 | 0.020 | 0.119", "0.50 | 0.51 | 0.084 | 0.059", "0.75 | 0.77 | 0.198 | 0.016", "1.00 | 1.03 | 0.366 | 0.000", "1.75 | 1.80 | 1.254 | 0.211", "2.23 | 2.28 | 2.145 | 0.641", "2.73 | 2.79 | (3.401) | 1.433", "3.22 | 3.30 | (4.996) | 2.634"]}, "host_crystal": {"primitive_cell_Å": ["3.0779 0.0000 0.0000", "-1.5390 2.6655 0.0000", "0.0000 0.0000 10.0772"], "supercell_matrix": [[0, 4, 0], [2, -1, -1], [-5, -2, 0]], "nearest_image_Å": 12.3, "means_over_directions_in_r²SCAN": {"optical_permittivity": 6.64, "static_permittivity": 10.0, "mean_longitudinal_optical_phonon_meV": 121}, "masses_of_one_band_and_valley_in_HSE06": {"electron": {"density_of_states": 0.35, "harmonic_mean": 0.34}, "hole": {"density_of_states": 1.6, "harmonic_mean": 0.68}}}, "notes_on_the_results": {"notes_with_values_in_HSE06_unless_they_name_another_method": ["In the search for starts Cl_C–Ti_Si(+1) had another spin within 0.1 eV, so its spin is undecided.", "In the search for starts Cl_C–Ti_Si(0) had another spin within 0.1 eV, so its spin is undecided.", "In r²SCAN the search's lowest Cl_C–Ti_Si(0) had a net spin of 3 μB, but that method's values here are at HSE06's spin.", "In HSE06 and DD-r²SCAN part of the carrier's orbital lies far from the defect's middle, so its values may depend on the cell's size."]}, "run_times": ["HSE06 relaxation and search for lower electronic states in our DFT code, 3 runs (160 atoms): 40 to 44 s each on one H100.", "HSE06 in our DFT code: both charges' relaxations, the points of both curves, and the searches for lower electronic states (160 atoms): 269 s on one H100.", "HSE06 relaxation of the perfect supercell, and band edges in the primitive cell, in our DFT code (160 atoms): 12 s on one H200.", "HSE06 electron–phonon couplings with the band edges in our DFT code (160 atoms): 141 s on one H100.", "DD-r²SCAN in our DFT code: both charges' relaxations, the points of both curves, and the searches for lower electronic states (160 atoms): 344 s on one H100.", "DD-r²SCAN relaxation of the perfect supercell, and band edges in the primitive cell, in our DFT code (160 atoms): 15 s on one H100.", "HISS in our DFT code: both charges' relaxations, the points of both curves, and the searches for lower electronic states (160 atoms): 387 s on one H100.", "HISS relaxation of the perfect supercell, and band edges in the primitive cell, in our DFT code (160 atoms): 33 s on one H200.", "r²SCAN in our DFT code: both charges' relaxations, the points of both curves, and the searches for lower electronic states (160 atoms): 1,475 s on 32 vCPUs (AMD EPYC 9755).", "r²SCAN relaxation of the perfect supercell, and band edges in the primitive cell, in our DFT code (160 atoms): 17 s on 32 vCPUs (AMD EPYC)."]}